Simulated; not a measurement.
{"formula": "Ba4GaNb3O12", "space_group": "Im-3m", "property": "band gap", "method": {"name": "HSE06, without phonons or spin–orbit coupling", "program": "dft"}, "notes": ["HSE06 exaggerates a metal's splitting of the spins, and can make a half-metal of one that really has no such gap, or no moments.", "The calculation keeps the crystal's symmetry, so it could miss a gap that needs orbitals or charges to order, or atoms to pair.", "Spin–orbit coupling, which is left out, can open a gap in a partly filled 4d or 5d shell.", "An atomic sphere holds only a third to three quarters of a 4d or 5d ion's spin.", "The remaining notes are on the crystal's structure and ground state.", "Without a U, r²SCAN can turn an insulating oxide or halide with moments into a metal.", "r²SCAN can give a metal moments that are too large, or that the real one lacks, and can choose the wrong order."], "caution": "Some of these results are doubtful; see the notes after them.", "values": {"band_gap_eV": 0.0, "gap_of_one_spin_eV": 4.37, "sizes_of_the_largest_moments_within_atomic_spheres_μB": {"Nb": 0.32}}, "structure": {"cell": {"a": 8.148}, "sites": [["Ba", "8c", 0.25, 0.25, 0.25], ["Ga", "2a", 0, 0, 0], ["Nb", "6b", 0, 0.5, 0.5], ["O", "12d", 0.25, 0, 0.5], ["O", "12e", 0.2509, 0, 0]], "relaxed_in": "r²SCAN", "starting_structure": "a calculated one from the Alexandria database"}, "ground_state": {"method": "r²SCAN", "program": "dft", "energy_above_hull_meV_per_atom": 52, "band_gap_eV": 0.0, "magnetic_order": "ferromagnetic"}, "notes_on_the_results": {"notes": ["It is a half-metal in HSE06: the minority spin has a gap of 4.37 eV, with the Fermi level about 4.0 eV above the gap's lower edge.", "In r²SCAN it isn't a half-metal.", "The remaining notes are on the crystal's structure and ground state.", "The Nb ions lie on a symmetry axis and, by a rough count from the net moment, may have their d level partly filled, and no run started from a Jahn–Teller distortion that alternates from ion to ion. So r²SCAN could have missed a gap that needs such a distortion, or an order of the orbitals or charges.", "The ground state's Fermi level lies about 0.7 eV above a gap of about 2.6 eV, with 2 electrons between them for every 20 atoms."], "on_the_method": {"known_error": "In our tests HSE06 and r²SCAN disagreed on which magnets are half-metals, as on Co₂MnSi and Co₂FeSi, and we have no test of one spin's gap against measurement."}}, "run_times": {"this_property": ["HSE06 single point with band energies (20 atoms, 4×4×4 k-mesh, bands at 3 k-points, spin-polarised): 1.9 min on 16 vCPUs (AMD EPYC).", "HSE06 single point with band energies (20 atoms, 4×4×4 k-mesh, bands at 3 k-points, spin-polarised): 2.7 min on 32 vCPUs (Intel Xeon).", "PBEsol+U single point, 2 runs (20 atoms, 2×2×2 k-mesh, spin-polarised): 5 to 6 s each on 4 vCPUs (AMD EPYC).", "PBEsol+U search for the lowest filling of the orbitals (20 atoms, 2×2×2 k-mesh, spin-polarised, light settings): 90 s on 4 vCPUs (AMD EPYC).", "Together these used 2.1 vCPU-hours."]}}